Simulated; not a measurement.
{"formula": "TaMnAl", "space_group": "R-3m", "property": "electric field gradients and quadrupole couplings", "method": {"name": "r²SCAN", "program": "dft", "known_error": "In our tests on 74 crystals, none a known magnet or with a U, 83 quadrupole couplings lay typically 10% from the measured ones, but small ones can be far off, and in four salts with nearly degenerate d orbitals Fe's Mössbauer splittings were mostly 1.6 to 3 times too large."}, "notes": ["The gradients are for atoms at rest. Vzz is the tensor's principal value of largest size. A coupling is the size of eQVzz/h, for the isotope's tabulated quadrupole moment Q (Stone, IAEA, INDC(NDS)-0833, 2021). A site's number counts its element's sites in the structure's order.", "Spin–orbit coupling is left out, which can move the gradients at and beside Ta. In our tests it moved some heavy elements' by next to nothing, and Bi's in Bi₂Se₃ by over half.", "The remaining notes are on the crystal's structure and ground state.", "r²SCAN can give a metal moments that are too large, or that the real one lacks, and can choose the wrong order."], "caution": "Some of these results are doubtful; see the notes after them.", "structure": {"cell": {"a": 5.007, "c": 36.911}, "sites": [["Ta", "6c", 0, 0, 0.2369], ["Ta", "6c", 0, 0, 0.3183], ["Ta", "6c", 0, 0, 0.4574], ["Mn", "18h", 0.1602, 0.8398, 0.612], ["Al", "3a", 0, 0, 0], ["Al", "6c", 0, 0, 0.1079], ["Al", "9d", 0.5, 0, 0.5]], "relaxed_in": "r²SCAN", "starting_structure": "a calculated one from the Alexandria database"}, "values": {"sites": {"Ta1": {"Vzz_1e21_V_per_m2": 6.94, "asymmetry": 0.92, "isotope": "181Ta", "quadrupole_coupling_size_MHz": 532, "highest_NQR_line_MHz": 104}, "Ta2": {"Vzz_1e21_V_per_m2": 8.55, "asymmetry": 0.94, "isotope": "181Ta", "quadrupole_coupling_size_MHz": 655, "highest_NQR_line_MHz": 127}, "Ta3": {"Vzz_1e21_V_per_m2": -9.4, "asymmetry": 0.69, "isotope": "181Ta", "quadrupole_coupling_size_MHz": 720, "highest_NQR_line_MHz": 146}, "Mn": {"Vzz_1e21_V_per_m2": -3.05, "asymmetry": 0.17, "isotope": "55Mn", "quadrupole_coupling_size_MHz": 24.3, "highest_NQR_line_MHz": 7.26}, "Al1": {"Vzz_1e21_V_per_m2": -1.49, "asymmetry": 0.05, "Vzz_axis": "at 34° to its shortest bond (to Mn)", "isotope": "27Al", "quadrupole_coupling_size_MHz": 5.29, "highest_NQR_line_MHz": 1.59}, "Al2": {"Vzz_1e21_V_per_m2": -0.29, "asymmetry": 0.37, "Vzz_axis": "at 35° to its shortest bond (to Mn)", "isotope": "27Al", "quadrupole_coupling_size_MHz": 1.02, "highest_NQR_line_MHz": 0.297}, "Al3": {"Vzz_1e21_V_per_m2": 0.31, "asymmetry": 0.58, "isotope": "27Al", "quadrupole_coupling_size_MHz": 1.1, "highest_NQR_line_MHz": 0.311}}}, "ground_state": {"method": "r²SCAN", "program": "dft", "energy_above_hull_meV_per_atom": 66, "magnetic_order": "antiferromagnetic"}, "notes_on_the_results": {"notes": ["By Löwdin's projections, Al1's p orbital along the axis of Vzz holds 0.97 electrons, and the two across it 0.93 each on average; Al2's p orbital along the axis of Vzz holds 0.85 electrons, and the two across it 0.87 each on average; Al3's p orbital along the axis of Vzz holds 0.72 electrons, and the two across it 0.84 each on average. These counts move charge from anions to cations, so they compare only between sites with like neighbours, and to about 0.03 electron. In our tests an imbalance of under 0.2 electron followed the gradient poorly.", "At Ta1, Ta2, Ta3 and Mn, a coarser mesh of k-points may change the gradient by up to a quarter, or by 0.04 × 10²¹ V/m² where it is small.", "The gradients are those of the magnetic state, whose order, uneven filling of the orbitals or slight distortion can give a site a gradient or an asymmetry that the structure's symmetry forbids. Where it makes a site's atoms differ, the largest is given. Vzz runs from +0.13 to +0.31 at Al3 and from −3.05 to −2.24 at Mn. An NQR line leaves out the hyperfine field of that order, which would split it.", "Where the asymmetry is near 1, Vzz's sign and axis say little.", "The remaining notes are on the crystal's structure and ground state.", "The crystal lies 66 meV per atom above another structure of this formula, one from Alexandria in space group Imma.", "A non-collinear magnetic order, of which none was calculated, is likely to be lower.", "In its magnetic order, a distortion strains the crystal by up to 0.8% and shifts atoms by up to 0.04 Å, which is averaged out in the structure that is given."]}, "run_times": {"this_property": ["r²SCAN single point with electric field gradients, 2 runs (18 atoms, spin-polarised): 4.2 min (336 k-points) and 5.9 min (784 k-points) on 16 vCPUs (Intel Xeon).", "r²SCAN single point (18 atoms, 432 k-points, spin-polarised): 4.2 min on 16 vCPUs (Intel Xeon).", "Together these used 3.8 vCPU-hours."]}}